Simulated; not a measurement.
{"formula": "YZn5Ga2", "space_group": "Immm", "property": "plasma frequency and Fermi velocity", "method": {"name": "r²SCAN", "program": "The DFT code and BoltzTraP2 26.3.1", "known_error": "In our tests on 28 metals, its plasma frequencies missed the measured ones by 13% in the median and were mostly too high, most of all in the magnets Fe and FeSn, at 1.7 and 2.6 times the measured."}, "notes": ["BoltzTraP2 interpolated the bands from 645 irreducible k-points. The sums over the Fermi surface are at 300 K, without spin–orbit coupling. The plasma frequency is Drude's, unscreened. All electrons are taken to have one mean free path λ, which isn't calculated. Correlations that make electrons heavier are left out."], "structure": {"cell": {"a": 3.958, "b": 7.093, "c": 9.625}, "sites": [["Y", "2a", 0, 0, 0], ["Zn", "2d", 0.5, 0, 0.5], ["Zn", "8l", 0, 0.1828, 0.3639], ["Ga", "4j", 0.5, 0, 0.2417]], "relaxed_in": "r²SCAN", "starting_structure": "a calculated one from the Alexandria database"}, "values": {"plasma_frequency_eV": 4.96, "rms_fermi_velocity_1e5_m_per_s": 7.6, "resistivity_times_mean_free_path_1e-16_ohm_m2": 16.7, "lowest_plasma_frequency_eV": 4.63, "highest_plasma_frequency_eV": 5.52, "resistivity_times_mean_free_path_along_best_axis_1e-16_ohm_m2": 14.6, "resistivity_times_mean_free_path_along_worst_axis_1e-16_ohm_m2": 18.6}, "ground_state": {"method": "r²SCAN", "program": "dft", "energy_above_hull_meV_per_atom": 63, "magnetic_order": "none"}, "notes_on_the_results": {"notes": ["The plasma frequency is 5.52 eV along a, 4.68 along b and 4.63 along c, with a root mean square of 4.96. On their own k-mesh, these sums have 0.28 states per eV and atom at the Fermi level.", "The resistivity times λ is 14.6 × 10⁻¹⁶ Ω m² along a, 17.5 along b and 18.6 along c, with a harmonic mean of 16.7."]}, "run_times": {"this_property": ["r²SCAN single point with band energies (8 atoms, 320 k-points, bands at 98 k-points): 16 s on 4 vCPUs (AMD EPYC).", "r²SCAN single point with band energies, 4 runs (8 atoms, 320 k-points): from 9 s (bands at 645 k-points) to 14 s (bands at 320 k-points) on 16 vCPUs (AMD EPYC), summing to 47 s.", "BoltzTraP2, band interpolation and Boltzmann transport, 3 runs (8 atoms, 5 bands): from 12 s (645 irreducible k-points) to 16 s (268 irreducible k-points) on 4 vCPUs (AMD EPYC), summing to 42 s.", "Together these used 16 vCPU-minutes."]}}